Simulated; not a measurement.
{"formula": "YbRh6P4", "space_group": "P-6", "property": "magnetic ground state among collinear orders", "method": {"name": "r²SCAN", "program": "dft", "known_error": "On compounds of Ce, Yb and the actinides in our tests, it told rightly whether a magnet has a net moment or is an antiferromagnet in 29 of 41, and gave moments to 30 of 43 that have no magnetic order."}, "notes": ["The moments are spins alone, and a site's is that within a sphere whose radius is about 0.4 of its atom's shortest bond.", "The values with spin–orbit coupling rest on a further run, with no atom moved and the spins started along c. All the others leave it out.", "r²SCAN binds trivalent Yb too weakly, by about 0.6 eV for each Yb atom beyond its usual error, and divalent YbCl₂ by 0.4, in our tests against measurement. It also puts Yb's filled 4f levels too high, which narrows the gap of a compound of divalent Yb or closes it."], "caution": "Some of these results are doubtful; see the notes after them.", "structure": {"cell": {"a": 6.981, "c": 3.699}, "sites": [["Yb", "1a", 0, 0, 0], ["Rh", "3j", 0.5028, 0.0667, 0], ["Rh", "3k", 0.1811, 0.7836, 0.5], ["P", "1c", "1/3", "2/3", 0], ["P", "3k", 0.3699, 0.1748, 0.5]], "relaxed_in": "r²SCAN", "starting_structure": "a calculated one from the Materials Project"}, "values": {"magnetic_order": "antiferromagnetic", "kind_of_order_is_decided_in_this_method": true, "net_moment_μB_per_formula_unit": 0.0, "site_moments_μB": {"Yb": [0.3, -0.3]}, "with_spin_orbit": {"sizes_of_spin_moments_μB": {"Yb": 0.2}}, "without_it_on_the_same_k_points": {"sizes_of_spin_moments_μB": {"Yb": 0.31}}, "list_of_orders": [{"order": "the ground state's order (spins opposed in half of the Yb–Yb pairs at 3.70 Å and none at 6.98 Å)", "energy_meV_per_magnetic_atom": -0.4}, {"order": "parallel spins", "energy_meV_per_magnetic_atom": 0}, {"order": "spins opposed in all of the Yb–Yb pairs at 3.70 Å and none at 6.98 Å", "energy_meV_per_magnetic_atom": 0.6}, {"order": "spins opposed in all of the Yb–Yb pairs at 3.70 Å and 2/3 at 6.98 Å", "energy_meV_per_magnetic_atom": 0.6}]}, "ground_state": {"method": "r²SCAN", "program": "dft", "energy_above_hull_meV_per_atom": 35}, "notes_on_the_results": {"notes": ["By their coarse meshes of k-points, the list's energies can be several meV off.", "Learned potentials relaxed some other structures of this formula and put them higher, and DFT didn't calculate them, so one may still be lower.", "Spins are opposed in half of the Yb–Yb pairs at 3.70 Å. The spins form (001) layers 3.7 Å apart, two up and two down. DFT often gives a metal weak moments that the real one lacks, so this one's may not be real.", "This is the lowest state found from six collinear starts. The list's distances and energies, per Yb, are from rougher runs with fewer k-points, on the structure relaxed from parallel spins. With the full k-points, and relaxed only where that promised a gain, this state lies 4.8 meV per Yb below parallel spins. Relaxing this order promised next to no gain, so its structure is the one to which the parallel start relaxed. The list leaves out further states, from +0.8 up.", "Spin–orbit coupling takes the ground state's density of states at the Fermi level from 0.79 to 1.23 per eV per atom. So large a change may come from a sharp peak, and is then unreliable."]}}